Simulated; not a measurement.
{"formula": "LiTlS2", "space_group": "I-42d", "property": "relaxed structure and formation energy", "method": {"name": "r²SCAN", "program": "dft", "known_error": "On compounds other than oxides and halides in our tests, it missed measured formation enthalpies by 0.06 eV per atom and volumes by 1.6% on average. Its competing phases and elements may have used any of our builds. Put on one zero, their energies agreed within 0.13 meV per atom in nine of ten, but about one magnetic run in fifty ended in another state."}, "notes": ["A learned potential took the relaxation's first steps, and DFT finished it. No distortion of lower symmetry was looked for, except any that an order of spins or orbitals brings, so the crystal may be unstable against one.", "The values with spin–orbit coupling rest on a further run, with no atom moved. All the others leave it out.", "The hull is built from a list of measured and predicted phases of these elements, in the same method. Most of those were relaxed by a learned potential and then loosely by DFT, which in a few left the potential's cell as it was.", "Without spin–orbit coupling, which lowers free atoms of Tl, Pb, Bi and Po, the cohesive energy is too high.", "The formation energy is relative to bcc Li, hcp Tl and orthorhombic S₈.", "The gap in r²SCAN is typically 20 to 30% too narrow, by our tests."], "structure": {"cell": {"a": 5.74, "c": 11.537}, "sites": [["Li", "4a", 0, 0, 0], ["Tl", "4b", 0, 0, 0.5], ["S", "8d", 0.233, 0.25, 0.125]], "relaxed_in": "r²SCAN", "before_relaxation": {"source": "a calculated one, made by putting other elements into a structure from the Materials Project or the Crystallography Open Database and relaxing it with the learned potential PET-OMat", "space_group": "I-42d", "cell": {"a": 5.847, "c": 11.411}, "sites": [["Li", "4a", 0, 0, 0], ["Tl", "4b", 0, 0, 0.5], ["S", "8d", 0.2337, 0.25, 0.125]]}}, "values": {"formation_energy_eV_per_atom": -0.761, "energy_above_hull_meV_per_atom": 0, "cohesive_energy_eV_per_atom": 3.15, "band_gap_eV": 1.59, "gap_is_direct": true, "least_direct_gap_eV": 1.59, "density_g_per_cm3": 4.81, "volume_Å3_per_atom": 23.76, "magnetic_order": "none", "formation_energy_with_spin_orbit_eV_per_atom": -0.756, "band_gap_with_spin_orbit_eV": 1.59, "least_direct_gap_with_spin_orbit_eV": 1.59, "dimensions_of_bonding": 3, "is_polar": false, "nearest_neighbours_Å": {"Li–S": 2.43, "Tl–S": 2.55}, "neighbours": {"Li": "4 S at 2.43 Å [LiS₄ tetrahedron]", "Tl": "4 S at 2.55 Å [TlS₄ tetrahedron]", "S": "2 Li at 2.43 Å and 2 Tl at 2.55 Å"}, "lowest_mixture_of_other_formulas": [{"formula": "Li2S", "space_group": "Fm-3m", "share_of_atoms": 0.375, "formation_energy_eV_per_atom": -1.511, "structure_is_from": "the Materials Project"}, {"formula": "Tl2S5", "space_group": "P2_12_12_1", "share_of_atoms": 0.375, "formation_energy_eV_per_atom": -0.201, "structure_is_from": "the Materials Project"}, {"formula": "Tl4S3", "space_group": "P2_1/c", "share_of_atoms": 0.25, "formation_energy_eV_per_atom": -0.382, "structure_is_from": "the Materials Project"}], "energy_above_that_mixture_meV_per_atom": -24}, "notes_on_the_results": {"notes": ["Through its 4 S, Li shares corners with 4 Li (Li–S–Li 113°) and 8 Tl. Through its 4 S, Tl shares corners with 8 Li and 4 Tl (Tl–S–Tl 106°).", "Another structure of this formula, one built by analogy with a form of LiInS₂, in space group Pna2_1, lies 1 meV per atom above the crystal, which counts as a tie, and has nearly the same volume.", "No moments survive from a start with parallel spins.", "The band gap is direct, at Γ."]}, "run_times": {"relaxation_and_ground_state": ["r²SCAN single point, 3 runs (8 atoms): from 5 s (32 k-points) to 15 s (200 k-points) on 4 vCPUs (Intel Xeon), summing to 30 s.", "r²SCAN relaxation (8 atoms, 75 k-points, 5 steps): 6 s on 4 vCPUs (AMD EPYC 9R45).", "r²SCAN single point with band energies, 2 runs (8 atoms, 75 k-points): 5 s (bands at 3 k-points) and 6 s (bands at 49 k-points) on 4 vCPUs.", "r²SCAN+SOC single point with band energies (8 atoms, 32 k-points, bands at 8 k-points): 12 s on 4 vCPUs (Intel Xeon Platinum 8275CL).", "Together these used 3.9 vCPU-minutes."]}}